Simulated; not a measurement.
{"fragment": "SiHN(CH3)2", "formula": "SiC2H7N", "face": "δ-Ni₂Si(100)", "about": "Part of a network of reactions for the thermal atomic layer deposition of Ni2Si on itself. The slab was cut from the crystal at rev-vdW-DF2's lattice (a = 5.016, b = 3.715, c = 7.040 Å), and is 6.9 Å thick, with its lowest 44% of atoms held and Ni outermost. In rev-vdW-DF2 it had the lowest surface energy, by only 1 to 3%, of 57 endings of 9 low-index faces that aren't polar, each in its smallest cell, at chemical potentials midway between those of the film's equilibria with its two neighbouring solids. In rev-vdW-DF2's tests of this slab with Cl, CO and an adatom, a finer k-mesh than the energies' moved an energy of adsorption by up to 0.007 eV (0.5%), a wider cell (where the site was the same) by 0.009 eV (0.7%), and more held layers by 0.07 eV (5.0%), where the percentages are of those energies' mean size. The film is taken to be this form of the crystal, though it may grow in another, or be amorphous.", "method": "Plane-wave PAW DFT. rev-vdW-DF2 made the structures and vibrations, from starts that learned potentials proposed, and r²SCAN+rVV10, optB88-vdW and RPBE are single points on those structures. optB88-vdW is close kin to rev-vdW-DF2, so their agreement shows little, and RPBE has no dispersion, so it binds large fragments too weakly. A star marks what is adsorbed. Each fragment is alone in its cell on a clean face, where a film that grows is crowded and rough. Energies are electronic, with no zero-point energy unless they say so. The slab is Ni48Si24, with its lowest 32 atoms held, in a cell of 1.05 nm² by 25 Å, with a dipole correction. Its k-mesh is 2×2 shifted for structures and 3×3 for energies, which are extrapolated from a Gaussian smearing of 0.2 eV. Each energy had a search for lower electronic states. rev-vdW-DF2's also tested for a magnet, and the other methods have spin only where it found one. Free molecules and solids were relaxed in rev-vdW-DF2 too, in cells and meshes of their own, and each method has one cutoff for them and the slab. Atoms count as bonded within 1.22 times the sum of their covalent radii plus 0.1 Å, and hollows of different stacking aren't told apart. Wavenumbers are with the slab held still, so by the reduced mass the stretch of a bond to one of its atoms is too low, by up to about half where that atom is much the lighter.", "search": "The learned potential PET-MAD relaxed 112 starts, which were made by docking it at random sites. It then tried 64 changes to the lowest. Another learned potential relaxed 144 more starts. DFT relaxed 5 of the proposed structures.", "known_errors": ["Against 9 binding energies of H, O and small molecules on Ru, Rh and Ir, derived from measurements, the mean absolute error was 0.33 eV (29% of the mean size) in rev-vdW-DF2, 0.49 (43%) in r²SCAN+rVV10, 0.33 (29%) in optB88-vdW and 0.29 (25%) in RPBE. In rev-vdW-DF2, all of them were too strong. RPBE's error is mostly that of NH₃ and two alkanes, which it binds too weakly or not at all. In rev-vdW-DF2, 7 differences between them of over 0.2 eV (0.61 on average) were 25% off, and 100% had the right sign. So rev-vdW-DF2 missed our pass mark (0.2 eV and 25%, with differences under 50% off and 85% right in sign). Trends between faces are barely tested. No measured case had a halogen, a precursor or a large ligand, or was on Mo or a compound.", "A random 75 early fragments were searched again, about three times as hard and from another seed. In rev-vdW-DF2 that found a state over 0.1 eV lower (3% of a mean formation energy) in 6 of them, by at most 0.8 eV. The larger ones among them had had about 50 to 65 starts on PET-MAD, where later ones have 112."], "formation_energy_eV": {"reaction": "2 CH4(g) + NH3(g) + SiH4(g) → SiHN(CH3)2* + 4 H2(g)", "rev-vdW-DF2": -0.3, "r²SCAN+rVV10": -0.3, "optB88-vdW": -0.19, "RPBE": 1.04, "range": "1.34 eV, 293% of their mean size (0.11 eV without RPBE)", "signs": "differ, but only by RPBE's"}, "in_rev-vdW-DF2": {"bonded": "Si to 3 Ni and 1 Si; H to 1 Ni", "bonds_to_the_slab_Å": {"Si10–Ni(s)": [2.2, 2.25, 2.57], "Si10–Si(s)": [2.87], "H11–Ni(s)": [1.59]}, "own_bonds_Å": {"C1–N5": 1.46, "N5–C6": 1.46, "N5–Si10": 1.72, "Si10–H11": 1.7}, "bader_charge_e": 0.35, "bader_charges_e": {"C1": 0.34, "N5": -1.44, "C6": 0.34, "Si10": 1.51}, "work_function_eV": {"clean": 4.95, "with_it": 4.39}, "d_band_centre_of_the_bonded_atoms_when_clean_eV": -1.52, "largest_move_of_a_slab_atom_Å": 0.24, "wavenumbers_cm-1": "56 72 97 130 175 201 217 230 298 369 398 530 669 973 1044 1051 1078 1121 1155 1264 1391 1415 1420 1434 1436 1459 1559 2881 2886 2938 2943 3010 3021", "poses_and_their_eV_above_it_on_the_structures_mesh": [["Si to 3 Ni and 1 Si; H to 1 Ni", 0.0], ["N to 1 Ni; Si to 3 Ni", 0.04], ["Si to 2 Ni and 1 Si; H to 1 Ni", 0.18], ["N to 1 Ni; Si to 2 Ni and 1 Si", 0.19]], "structure_Å": "C1 0.00 0.00 2.80; H2 0.06 -0.04 3.90; H3 -0.76 -0.73 2.46; H4 0.97 -0.30 2.39; N5 -0.35 1.35 2.36; C6 -1.60 1.83 2.93; H7 -1.79 2.87 2.62; H8 -1.56 1.79 4.03; H9 -2.45 1.21 2.59; Si10 0.56 2.18 1.17; H11 0.12 3.77 1.59; Ni(s) 0.34 2.00 -1.39; Si(s) 1.94 3.66 -0.86; Ni(s) -0.30 3.96 0.07; Ni(s) 2.30 1.48 0.02"}, "run_times": ["a search for a fragment's poses with the learned potential PET-MAD (83 atoms): 906 s on 16 vCPUs (Intel Xeon).", "relaxations with a learned potential, and not DFT (83 atoms): 25 s on one shared H100.", "rev-vdW-DF2 relaxation of a slab, 6 runs (72 to 83 atoms): 23 to 503 s each on 16 vCPUs (AMD EPYC, Intel Xeon).", "rev-vdW-DF2 single point on a slab, with a search for lower electronic states, 4 runs (72 to 83 atoms): 17 to 293 s each on 16 vCPUs (AMD EPYC).", "r²SCAN+rVV10 single point on a slab, with a search for lower electronic states, 2 runs (72 to 83 atoms): 100 to 167 s each on 16 vCPUs (AMD EPYC).", "optB88-vdW single point on a slab, with a search for lower electronic states, 2 runs (72 to 83 atoms): 37 to 61 s each on 16 vCPUs (AMD EPYC).", "RPBE single point on a slab, with a search for lower electronic states, 2 runs (72 to 83 atoms): 30 to 49 s each on 16 vCPUs (AMD EPYC).", "rev-vdW-DF2 force constants of an adsorbate by finite differences in the DFT code, 2 runs (83 atoms): 379 to 535 s each on 16 vCPUs (AMD EPYC)."]}